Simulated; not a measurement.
{"formula": "Ba5P3H", "space_group": "P6_3/mcm", "property": "electric field gradients and quadrupole couplings", "method": {"name": "r²SCAN+rVV10", "program": "dft", "known_error": "In our tests on 74 crystals, 83 quadrupole couplings of various elements lay typically 10% from the measured ones, and within 25% four times in five, though small ones can be far off."}, "notes": ["The gradients are for atoms at rest. Vzz is the tensor's principal value of largest size. A coupling is the size of eQVzz/h, for the isotope's tabulated quadrupole moment Q (Stone, IAEA, INDC(NDS)-0833, 2021). A site's number counts its element's sites in the structure's order.", "Our tests had no ²H."], "caution": "The crystal's structure or ground state is in some doubt; see the notes after the results.", "values": {"sites": {"Ba1": {"Vzz_1e21_V_per_m2": 3.97, "asymmetry": 0.0, "Vzz_axis": "along c (towards a neighbouring Ba)", "isotope": "137Ba", "quadrupole_coupling_size_MHz": 22.6, "highest_NQR_line_MHz": 11.3}, "Ba2": {"Vzz_1e21_V_per_m2": -11.4, "asymmetry": 0.64, "Vzz_axis": "at right angles to c (towards a neighbouring P)", "isotope": "137Ba", "quadrupole_coupling_size_MHz": 65.1, "highest_NQR_line_MHz": 34.7}, "P": {"Vzz_1e21_V_per_m2": 2.79, "asymmetry": 0.15}, "H": {"Vzz_1e21_V_per_m2": 0.038, "asymmetry": 0.0, "isotope": "2H", "quadrupole_coupling_size_MHz": 0.0026, "highest_NQR_line_MHz": 0.0019}}}, "structure": {"cell": {"a": 9.232, "c": 7.419}, "sites": [["Ba", "4d", "1/3", "2/3", 0], ["Ba", "6g", 0.2522, 0, 0.25], ["P", "6g", 0.6062, 0, 0.25], ["H", "2b", 0, 0, 0]], "relaxed_in": "r²SCAN+rVV10", "starting_structure": "a guess, made by putting other elements into another crystal's structure, and relaxing or resizing it with learned potentials"}, "ground_state": {"method": "r²SCAN+rVV10", "program": "dft", "energy_above_hull_meV_per_atom": 0, "magnetic_order": "none"}, "notes_on_the_results": {"notes": ["The remaining notes are on the crystal's structure and ground state.", "At its size, the gap in r²SCAN+rVV10 is typically 20 to 40% too narrow, by our tests, and can be under half the real one."]}, "run_times": {"this_property": ["r²SCAN+rVV10 single point with electric field gradients (18 atoms, 80 k-points): 36 s on 4 vCPUs (Intel Xeon)."]}}